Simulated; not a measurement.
{"formula": "Y2Zn2Ga", "space_group": "C2/m", "property": "plasma frequency and Fermi velocity", "method": {"name": "r²SCAN", "program": "The DFT code and BoltzTraP2 26.3.1", "known_error": "In our tests on 28 metals, its plasma frequencies missed the measured ones by 13% in the median and were mostly too high, most of all in the magnets Fe and FeSn, at 1.7 and 2.6 times the measured."}, "notes": ["BoltzTraP2 interpolated the bands from 263 irreducible k-points. The sums over the Fermi surface are at 300 K, without spin–orbit coupling. The plasma frequency is Drude's, unscreened. All electrons are taken to have one mean free path λ, which isn't calculated. Correlations that make electrons heavier are left out."], "values": {"plasma_frequency_eV": 2.59, "rms_fermi_velocity_1e5_m_per_s": 2.78, "resistivity_times_mean_free_path_1e-16_ohm_m2": 23.1, "lowest_plasma_frequency_eV": 2.13, "highest_plasma_frequency_eV": 3.06, "resistivity_times_mean_free_path_along_best_axis_1e-16_ohm_m2": 18.2, "resistivity_times_mean_free_path_along_worst_axis_1e-16_ohm_m2": 30.0}, "structure": {"cell": {"a": 10.54, "b": 4.327, "c": 10.562, "beta": 117.61}, "sites": [["Y", "4i", 0.0198, 0, 0.3368], ["Y", "4i", 0.1913, 0, 0.1039], ["Zn", "4i", 0.3601, 0, 0.4407], ["Zn", "4i", 0.4827, 0, 0.1149], ["Ga", "4i", 0.2739, 0, 0.661]], "relaxed_in": "r²SCAN", "starting_structure": "a calculated one from the Alexandria database"}, "ground_state": {"method": "r²SCAN", "program": "dft", "energy_above_hull_meV_per_atom": 53, "magnetic_order": "none"}, "notes_on_the_results": {"notes": ["The plasma frequency is 3.06 eV along b, 2.49 at 2° from a and 2.13 at 2° from the normal to the ab plane, with a root mean square of 2.59. On their own k-mesh, these sums have 0.71 states per eV and atom at the Fermi level.", "The resistivity times λ is 18.2 × 10⁻¹⁶ Ω m² along b, 24.2 at 5° from a and 30.0 at 5° from the normal to the ab plane, with a harmonic mean of 23.1."]}, "run_times": {"this_property": ["r²SCAN single point with band energies, 3 runs (10 atoms, 240 k-points): from 18 s (bands at 128 k-points) to 45 s (bands at 263 k-points) on 16 vCPUs (Intel Xeon), summing to 1.7 min.", "BoltzTraP2, band interpolation and Boltzmann transport, 2 runs (10 atoms, 7 bands): 3 s (128 irreducible k-points) and 4 s (263 irreducible k-points) on 4 vCPUs (Intel Xeon).", "Together these used 27 vCPU-minutes."]}}